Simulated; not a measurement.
{"formula": "Ba5Cr5O14", "space_group": "C2/m", "property": "electric field gradients and quadrupole couplings", "method": {"name": "r²SCAN+U (U = 1 eV on Cr)", "program": "dft", "known_error": "In our tests on 74 crystals, none a known magnet or with a U, 83 quadrupole couplings lay typically 10% from the measured ones, but small ones can be far off, and in four salts with nearly degenerate d orbitals Fe's Mössbauer splittings were mostly 1.6 to 3 times too large."}, "notes": ["The gradients are for atoms at rest. Vzz is the tensor's principal value of largest size. A coupling is the size of eQVzz/h, for the isotope's tabulated quadrupole moment Q (Stone, IAEA, INDC(NDS)-0833, 2021). A site's number counts its element's sites in the structure's order.", "The gradients are those of the magnetic state, whose order, uneven filling of the orbitals or slight distortion can give a site a gradient or an asymmetry that the structure's symmetry forbids. Where it makes a site's atoms differ, the largest is given. An NQR line leaves out the hyperfine field of that order, which would split it.", "The remaining notes are on the crystal's structure and ground state.", "In our tests on oxides, the gap in r²SCAN with a U missed measured ones by 0.5 eV on average, and was about as often too wide as too narrow.", "r²SCAN+U can choose the wrong magnetic order, or give one to a crystal that really has none.", "With a U, an order of the d orbitals can distort a crystal far more than it really does."], "caution": "The crystal's structure or ground state is in some doubt; see the notes after the results.", "structure": {"cell": {"a": 9.958, "b": 5.726, "c": 11.945, "beta": 90.3}, "sites": [["Ba", "2a", 0, 0, 0], ["Ba", "4i", 0.332, 0, 0.5781], ["Ba", "4i", 0.3346, 0, 0.2304], ["Cr", "2c", 0, 0, 0.5], ["Cr", "4i", 0.0038, 0, 0.2899], ["Cr", "4i", 0.332, 0, 0.8665], ["O", "4i", 0.1529, 0, 0.3972], ["O", "4i", 0.1658, 0, 0.8064], ["O", "4i", 0.3324, 0, 0.008], ["O", "8j", 0.0723, 0.2241, 0.6004], ["O", "8j", 0.0842, 0.2498, 0.1918]], "relaxed_in": "r²SCAN+U (U = 1 eV on Cr)", "starting_structure": "a calculated one from the Materials Project"}, "values": {"sites": {"Ba1": {"Vzz_1e21_V_per_m2": -16.5, "asymmetry": 0.02, "isotope": "137Ba", "quadrupole_coupling_size_MHz": 94.3, "highest_NQR_line_MHz": 47.2}, "Ba2": {"Vzz_1e21_V_per_m2": 7.49, "asymmetry": 0.28, "isotope": "137Ba", "quadrupole_coupling_size_MHz": 42.7, "highest_NQR_line_MHz": 21.6}, "Ba3": {"Vzz_1e21_V_per_m2": -5.82, "asymmetry": 0.04, "isotope": "137Ba", "quadrupole_coupling_size_MHz": 33.2, "highest_NQR_line_MHz": 16.6}, "Cr1": {"Vzz_1e21_V_per_m2": -9.41, "asymmetry": 0.19, "isotope": "53Cr", "quadrupole_coupling_size_MHz": 34.1, "highest_NQR_line_MHz": 17.2}, "Cr2": {"Vzz_1e21_V_per_m2": -1.1, "asymmetry": 0.09, "isotope": "53Cr", "quadrupole_coupling_size_MHz": 3.98, "highest_NQR_line_MHz": 1.99}, "Cr3": {"Vzz_1e21_V_per_m2": 1.61, "asymmetry": 0.01, "isotope": "53Cr", "quadrupole_coupling_size_MHz": 5.84, "highest_NQR_line_MHz": 2.92}, "O1": {"Vzz_1e21_V_per_m2": -4.77, "asymmetry": 0.16, "Vzz_axis": "along b", "isotope": "17O", "quadrupole_coupling_size_MHz": 2.95, "highest_NQR_line_MHz": 0.88}, "O2": {"Vzz_1e21_V_per_m2": 5.93, "asymmetry": 0.32, "Vzz_axis": "towards a neighbouring Cr", "isotope": "17O", "quadrupole_coupling_size_MHz": 3.67, "highest_NQR_line_MHz": 1.08}, "O3": {"Vzz_1e21_V_per_m2": 3.02, "asymmetry": 0.04, "Vzz_axis": "along c (towards a neighbouring Cr)", "isotope": "17O", "quadrupole_coupling_size_MHz": 1.87, "highest_NQR_line_MHz": 0.56}, "O4": {"Vzz_1e21_V_per_m2": -3.18, "asymmetry": 0.33, "Vzz_axis": "at 87° to its shortest bond (to Cr)", "isotope": "17O", "quadrupole_coupling_size_MHz": 1.97, "highest_NQR_line_MHz": 0.578}, "O5": {"Vzz_1e21_V_per_m2": 6.05, "asymmetry": 0.24, "Vzz_axis": "towards a neighbouring Cr", "isotope": "17O", "quadrupole_coupling_size_MHz": 3.75, "highest_NQR_line_MHz": 1.11}}}, "ground_state": {"method": "r²SCAN+U", "program": "dft", "energy_above_hull_meV_per_atom": 0, "magnetic_order": "ferrimagnetic"}, "notes_on_the_results": {"notes": ["By Löwdin's projections, O1's p orbital along the axis of Vzz holds 1.74 electrons, and the two across it 1.62 each on average; O2's p orbital along the axis of Vzz holds 1.56 electrons, and the two across it 1.71 each on average; O5's p orbital along the axis of Vzz holds 1.56 electrons, and the two across it 1.71 each on average. These counts move charge from anions to cations, so they compare only between sites with like neighbours, and to about 0.03 electron. In our tests an imbalance of under 0.2 electron followed the gradient poorly.", "The remaining notes are on the crystal's structure and ground state.", "The crystal's structure is within 0.1 Å of space group P-3m1.", "The crystal's relaxation began in space group P-3m1 with 24 atoms in the primitive cell, and didn't keep that symmetry.", "The electrons with a U may settle in several states, and this is the lowest that a search found in this cell."]}, "run_times": {"this_property": ["r²SCAN+U single point with electric field gradients (24 atoms, 120 k-points, spin-polarised): 63 s on 16 vCPUs (AMD EPYC).", "r²SCAN+U single point (24 atoms, 120 k-points, spin-polarised): 47 s on 16 vCPUs (AMD EPYC).", "Together these used 29 vCPU-minutes."]}}